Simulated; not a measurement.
{"formula": "Li8Pr7Ge10", "space_group": "Cmmm", "property": "relaxed structure and formation energy", "method": {"name": "r²SCAN", "program": "our DFT code", "known_error": "On compounds of trivalent lanthanides with 4f in the core in our tests, it missed measured volumes by 1.5% and five formation enthalpies by 0.1 eV per atom on average. Its competing phases and elements may have used any of our builds. Put on one zero, their energies agreed within 0.13 meV per atom in nine of ten, but about one magnetic run in fifty ended in another state."}, "notes": ["A learned potential took the relaxation's first steps, and DFT finished it. No distortion of lower symmetry was looked for, except any that an order of spins or orbitals brings, so the crystal may be unstable against one.", "The hull is built from a list of measured and predicted phases of these elements, in the same method. Most of those were relaxed by a learned potential and then loosely by DFT, which in a few left the potential's cell as it was.", "The states at the Fermi level are averaged over about 0.1 eV.", "A label such as Li1 counts that element's sites, in the structure's order.", "The formation energy is relative to bcc Li, double hcp Pr and diamond Ge.", "Our list of phases has no other structure of this formula, so none was compared.", "Pr is calculated as trivalent, with its 4f electrons held in the core, so their moment and levels are left out. Its PAW file is pslibrary's, regenerated with an added f projector that was set by agreement with VASP.", "Holding 4f in the core leaves false steps in formation energy from one lanthanide to the next. The energy above the hull mostly cancels these steps. A frozen 4f shell overstates the lanthanides' contraction."], "structure": {"cell": {"a": 6.934, "b": 33.706, "c": 4.463}, "sites": [["Li", "8p", 0.188, 0.3566, 0], ["Li", "8q", 0.1901, 0.0752, 0.5], ["Pr", "2a", 0, 0, 0], ["Pr", "4i", 0, 0.4421, 0], ["Pr", "4j", 0, 0.1606, 0.5], ["Pr", "4j", 0, 0.2795, 0.5], ["Ge", "4h", 0.3172, 0, 0.5], ["Ge", "4i", 0, 0.0938, 0], ["Ge", "4j", 0, 0.3732, 0.5], ["Ge", "8p", 0.181, 0.2158, 0]], "relaxed_in": "r²SCAN", "before_relaxation": {"source": "a measured one from the Crystallography Open Database", "space_group": "Cmmm", "cell": {"a": 6.888, "b": 33.486, "c": 4.438}, "sites": [["Li", "8p", 0.1865, 0.3558, 0], ["Li", "8q", 0.1869, 0.075, 0.5], ["Pr", "2a", 0, 0, 0], ["Pr", "4i", 0, 0.4423, 0], ["Pr", "4j", 0, 0.1606, 0.5], ["Pr", "4j", 0, 0.279, 0.5], ["Ge", "4h", 0.3165, 0, 0.5], ["Ge", "4i", 0, 0.094, 0], ["Ge", "4j", 0, 0.3732, 0.5], ["Ge", "8p", 0.1817, 0.2157, 0]]}}, "values": {"formation_energy_eV_per_atom": -0.772, "energy_above_hull_meV_per_atom": 0, "band_gap_eV": 0.0, "states_at_fermi_level_per_eV_per_atom": 0.14, "unenhanced_sommerfeld_coefficient_mJ_per_K2_per_mol_of_atoms": 0.33, "density_g_per_cm3": 5.63, "volume_Å3_per_atom": 20.86, "magnetic_order_without_4f_moments": "none", "dimensions_of_bonding": 3, "is_polar": false, "nearest_neighbours_Å": {"Ge–Ge": 2.5, "Li–Ge": 2.61, "Li–Li": 2.61, "Pr–Ge": 3.13, "Li–Pr": 3.15}, "neighbours": {"Li1": "4 Ge (1 at 2.61, 2 at 2.64 and 1 at 2.73 Å), 1 Li at 2.61 Å and 3 Pr at 3.16 Å", "Li2": "1 Li at 2.64 Å, 4 Ge (2 at 2.67, 1 at 2.68 and 1 at 2.77 Å) and 3 Pr (2 at 3.15 and 1 at 3.17 Å)", "Pr1": "6 Ge (4 at 3.13 and 2 at 3.16 Å)", "Pr2": "6 Li (4 at 3.15 and 2 at 3.16 Å), 6 Ge at 3.22 Å and 3 Pr (1 at 3.90 and 2 at 3.98 Å) [2 more Ge at 3.67 Å]", "Pr3": "6 Li (4 at 3.16 and 2 at 3.17 Å) and 8 Ge (4 at 3.16, 2 at 3.17 and 2 at 3.65 Å)", "Pr4": "9 Ge (4 at 3.15, 1 at 3.16 and 4 at 3.34 Å)", "Ge1": "1 Ge at 2.53 Å, 2 Li at 2.68 Å and 6 Pr (2 at 3.13 and 4 at 3.22 Å)", "Ge2": "6 Li (4 at 2.67 and 2 at 2.73 Å) and 3 Pr (1 at 3.16 and 2 at 3.17 Å) [2 more Pr at 3.67 Å]", "Ge3": "6 Li (4 at 2.64 and 2 at 2.77 Å) and 5 Pr (1 at 3.16, 2 at 3.22 and 2 at 3.65 Å)", "Ge4": "2 Ge at 2.50 and 2.51 Å, 1 Li at 2.61 Å and 6 Pr (2 at 3.15, 2 at 3.16 and 2 at 3.34 Å)"}, "lowest_mixture_of_other_formulas": [{"formula": "Li12Pr11Ge16", "space_group": "Immm", "share_of_atoms": 0.78, "formation_energy_eV_per_atom": -0.778, "structure_is_by_analogy": true}, {"formula": "Li4Pr3Ge4", "space_group": "Immm", "share_of_atoms": 0.22, "formation_energy_eV_per_atom": -0.747, "structure_is_from": "the Materials Project"}], "energy_above_that_mixture_meV_per_atom": -1}, "measured": ["Measured at 200 K: a = 6.888 Å, b = 33.486 Å and c = 4.438 Å (Guo et al., Inorganic Chemistry, 2012; COD 4329499). The relaxed volume is 1.9% larger. In the measured cell, the relaxed fractional coordinates put every atom within 0.03 Å of its measured place.", "Measured: volume 20.47 Å³/atom (200 K, diffraction)."], "notes_on_the_results": {"notes": ["The relaxed crystal is itself among the listed phases, one from the Materials Project, and the Materials Project or the COD lists a sample in its space group.", "No moments survive from a start with parallel spins."]}, "run_times": {"relaxation_and_ground_state": ["The learned potential PET-OMat, first guess at the structure, which DFT may not use (25 atoms): 10 s on 4 vCPUs (Intel Xeon).", "Our DFT code, r²SCAN single point (25 atoms, 25 k-points, spin-polarised): 36 s on 4 vCPUs (AMD EPYC).", "Our DFT code, r²SCAN single point, 3 runs (25 atoms): from 7 s (80 k-points, light settings) to 16 s (160 k-points) on 16 vCPUs (AMD EPYC), summing to 33 s.", "Our DFT code, r²SCAN relaxation (25 atoms, 84 k-points, 5 steps): 27 s on 16 vCPUs (AMD EPYC).", "Our DFT code, r²SCAN single point with band energies (25 atoms, 96 k-points, bands at 102 k-points): 29 s on 16 vCPUs (AMD EPYC).", "Together these used 27 vCPU-minutes."]}}